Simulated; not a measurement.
{"formula": "Ba6Bi2ON", "space_group": "Fm-3m", "property": "relaxed structure and formation energy", "method": {"name": "r²SCAN+rVV10", "program": "our DFT code"}, "notes": ["A learned potential took the relaxation's first steps, and DFT finished it. No distortion of lower symmetry was looked for, except any that an order of spins or orbitals brings, so the crystal may be unstable against one.", "The hull is built from a list of measured and predicted phases of these elements, in the same method. Most of those were relaxed by a learned potential and then loosely by DFT, which in a few left the potential's cell as it was.", "Without spin–orbit coupling, which lowers free atoms of Tl, Pb, Bi and Po, the cohesive energy is too high.", "The states at the Fermi level are averaged over about 0.1 eV.", "The formation energy is relative to bcc Ba, rhombohedral Bi, O₂ molecules and N₂ molecules.", "Our list of phases has no other structure of this formula, so none was compared."], "structure": {"cell": {"a": 10.921}, "sites": [["Ba", "24e", 0.2514, 0, 0], ["Bi", "8c", 0.25, 0.25, 0.25], ["O", "4a", 0, 0, 0], ["N", "4b", 0.5, 0.5, 0.5]], "relaxed_in": "r²SCAN+rVV10", "before_relaxation": {"source": "a calculated one from the Alexandria database", "space_group": "Fm-3m", "cell": {"a": 11.125}, "sites": [["Ba", "24e", 0.2516, 0, 0], ["Bi", "8c", 0.25, 0.25, 0.25], ["O", "4a", 0, 0, 0], ["N", "4b", 0.5, 0.5, 0.5]]}}, "values": {"formation_energy_eV_per_atom": -1.414, "energy_above_hull_meV_per_atom": 18, "cohesive_energy_eV_per_atom": 4.02, "band_gap_eV": 0.0, "states_at_fermi_level_per_eV_per_atom": 0.34, "unenhanced_sommerfeld_coefficient_mJ_per_K2_per_mol_of_atoms": 0.81, "density_g_per_cm3": 6.49, "volume_Å3_per_atom": 32.57, "magnetic_order": "none", "formation_energy_with_spin_orbit_eV_per_atom": -1.401, "band_gap_with_spin_orbit_eV": 0.0, "states_at_fermi_level_with_spin_orbit_per_eV_per_atom": 0.34, "dimensions_of_bonding": 3, "is_polar": false, "nearest_neighbours_Å": {"Ba–N": 2.71, "Ba–O": 2.75, "Ba–Bi": 3.86}, "neighbours": {"Ba": "1 N at 2.71 Å, 1 O at 2.75 Å (N–Ba–O 180°), 8 Ba (4 at 3.84 and 4 at 3.88 Å) and 4 Bi at 3.86 Å", "Bi": "12 Ba at 3.86 Å [cuboctahedron]", "O": "6 Ba at 2.75 Å [OBa₆ octahedron]", "N": "6 Ba at 2.71 Å [NBa₆ octahedron]"}, "lowest_mixture_of_other_formulas": [{"formula": "Ba3BiN", "space_group": "P6_3/mmc", "share_of_atoms": 0.5, "formation_energy_eV_per_atom": -1.087, "structure_is_from": "the Materials Project"}, {"formula": "Ba4Bi2O", "space_group": "I4mm", "share_of_atoms": 0.35, "formation_energy_eV_per_atom": -1.729, "structure_is_from": "the Materials Project"}, {"formula": "BaO", "space_group": "Fm-3m", "share_of_atoms": 0.1, "formation_energy_eV_per_atom": -2.831, "structure_is_from": "the Materials Project"}, {"formula": "Ba", "share_of_atoms": 0.05}], "energy_above_that_mixture_meV_per_atom": 18}, "notes_on_the_results": {"notes": ["The values with spin–orbit coupling rest on a further run, with no atom moved. All the others leave it out. In our tests on six compounds, our DFT code and VASP differed by 0.01 eV per atom on average in the coupling's effect on the formation energy. The coupling's change in the states at the Fermi level is only rough, above all near a band's edge, since its tetrahedra aren't corrected for the bands' curvature.", "The relaxed crystal is itself among the listed phases, one from Alexandria.", "The relaxation ended with a net 0.08 μB in its cell of 10 atoms, which counts as only a trace, so the final run had no spin."], "on_the_method": {"known_error": "On compounds with a large volume per atom in our tests, it missed measured formation enthalpies by 0.06 eV per atom and volumes by 1.7% on average. Its competing phases and elements may have used any of our builds. Put on one zero, their energies agreed within 0.13 meV per atom in nine of ten, but about one magnetic run in fifty ended in another state."}}, "run_times": {"relaxation_and_ground_state": ["The learned potential PET-MAD, first guess at the structure, which DFT may not use (10 atoms): 10 s on 4 vCPUs (Intel Xeon).", "Our DFT code, r²SCAN+rVV10 single point, 4 runs (10 atoms): from 7 s (5×5×5 k-mesh, light settings) to 15 s (7×7×7 k-mesh) on 4 vCPUs (AMD EPYC), summing to 40 s.", "Our DFT code, r²SCAN+rVV10 relaxation (10 atoms, 5×5×5 k-mesh, spin-polarised, 4 steps): 9 s on 16 vCPUs (AMD EPYC).", "Our DFT code, r²SCAN+rVV10 single point with band energies (10 atoms, 5×5×5 k-mesh, bands at 47 k-points): 8 s on 16 vCPUs (AMD EPYC).", "Our DFT code, r²SCAN+rVV10 single point with density of states (10 atoms, 4×4×4 k-mesh, 8×8×8 k-mesh for the density of states): 14 s on 4 vCPUs (AMD EPYC).", "Our DFT code, r²SCAN+rVV10+SOC single point with density of states (10 atoms, 4×4×4 k-mesh, 8×8×8 k-mesh for the density of states): 15 s on 16 vCPUs (AMD EPYC).", "Together these used 13 vCPU-minutes."]}}